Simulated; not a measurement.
{"formula": "La6Si7Br3", "space_group": "Pmmn", "property": "surface energy and work function", "of": {"face": "(0 0 1)", "termination": "Br, with 2 Br at 0.37 Å, 2 La at 2.43 Å and Si at 3.48 Å beneath it as cut"}, "method": {"name": "r²SCAN on a slab", "program": "dft", "known_error": "In our r²SCAN tests, work functions were 0.2 eV too low on average and up to 0.7 (37 faces of 16 crystals), and five elements' mean surface energies within 21% of measurement; compounds' are untested."}, "notes": ["The surface stress is rough: in our test on one face of a metal, it went from 0.8 to 1.9 N/m with the mesh and the thickness.", "The cut isn't flat, but goes round some atoms.", "The cut breaks 17.0 La–Br (3.16 to 3.25 Å) bonds per nm², for the two new faces together.", "The slab is bare and stoichiometric. A learned potential (PET-OMat) chose its cut and starting positions, from which r²SCAN relaxed it. A reconstruction may have been missed, and no other thickness was tried."], "caution": "Some of these results are doubtful; see the notes after them.", "values": {"surface_energy_J_per_m2": 0.61, "work_function_eV": 4.49, "tensile_surface_stress_averaged_over_directions_N_per_m": -0.1, "outer_atoms_move_out_from_slab_middle_A": {"Br": -0.13}}, "structure": {"origin_choice": 2, "cell": {"a": 4.154, "b": 16.99, "c": 11.913}, "sites": [["La", "2a", 0.25, 0.25, 0.1568], ["La", "2b", 0.25, 0.75, 0.1416], ["La", "4e", 0.25, 0.5056, 0.1434], ["La", "4e", 0.25, 0.631, 0.4341], ["Si", "2a", 0.25, 0.25, 0.6544], ["Si", "4e", 0.25, 0.1263, 0.7556], ["Si", "4e", 0.25, 0.1255, 0.9582], ["Si", "4e", 0.25, 0.6269, 0.9356], ["Br", "2b", 0.25, 0.75, 0.6382], ["Br", "4e", 0.25, 0.0578, 0.3928]], "relaxed_in": "r²SCAN", "starting_structure": "a calculated one from the Materials Project", "slab": {"atoms": 32, "thickness_A": 11.9, "surface_cell": {"a": 4.15, "b": 16.99, "gamma": 90.0}}}, "ground_state": {"method": "r²SCAN", "program": "dft", "energy_above_hull_meV_per_atom": 0, "magnetic_order": "none"}, "notes_on_the_results": {"notes": ["Relaxing moves Br atoms by up to 1.0 Å, so the values are of a face that has rearranged, and may no longer end as it was cut."]}, "run_times": {"this_property": ["The learned potential PET-OMat, first guess at the structure, which DFT may not use (32 atoms): 6 s on 4 vCPUs (Intel Xeon).", "The learned potential PET-OMat, screening and relaxations of candidate slabs, 4 runs: from 38 s (at most 112 atoms, 1 face) to 6.0 min (at most 112 atoms, 12 faces) on 16 vCPUs, summing to 10 min.", "r²SCAN relaxation in a fixed cell, 4 runs (cell with vacuum): from 51 s (32 atoms, 27 k-points, 6 steps) to 2.2 min (64 atoms, 18 k-points, 5 steps) on 16 vCPUs (AMD EPYC), summing to 5.8 min.", "r²SCAN single point, 7 runs: from 30 s (32 atoms, 70 k-points, cell with vacuum) to 1.8 min (64 atoms, 42 k-points, cell with vacuum) on 16 vCPUs (AMD EPYC), summing to 7.9 min.", "Together these used 6.4 vCPU-hours.", "These runs were for 4 cuts of its faces together."]}}